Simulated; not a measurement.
{"formula": "NaPbFeO4", "space_group": "Pmc2_1", "property": "relaxed structure and formation energy", "method": {"name": "r²SCAN+U (U = 2.5 eV on Fe)", "program": "dft", "known_error": "On oxides and halides with a U in our tests, it missed measured formation enthalpies by 0.03 eV per atom and volumes by 1% on average. Its competing phases and elements may have used any of our builds. Put on one zero, their energies agreed within 0.13 meV per atom in nine of ten, but about one magnetic run in fifty ended in another state."}, "notes": ["A learned potential took the relaxation's first steps, and DFT finished it. No distortion of lower symmetry was looked for, except any that an order of spins or orbitals brings, so the crystal may be unstable against one.", "The values with spin–orbit coupling rest on a further run, with no atom moved and the spins started along c. All the others leave it out. In our tests on four compounds of Pb, formation energies lay 0.12 eV per atom below measured enthalpies on average without the coupling, and 0.03 below with it.", "The hull is built from a list of measured and predicted phases of these elements, in the same method. Most of those were relaxed by a learned potential and then loosely by DFT, which in a few left the potential's cell as it was.", "The energies of the metals with a U, and of O₂, F₂ and Cl₂, each have a shift that is fitted to measured formation enthalpies.", "A label such as Na1 counts that element's sites, in the structure's order.", "The formation energy is relative to bcc Na, fcc Pb, Fe's fitted energy and O₂'s fitted energy.", "Our list of phases has no other structure of this formula, so none was compared.", "Its gap is called direct or indirect in the zone of the magnetic cell, which is twice as large as the crystal's primitive cell and folds its bands.", "In our tests on oxides, the gap in r²SCAN with a U missed measured ones by 0.5 eV on average, and was about as often too wide as too narrow.", "r²SCAN+U can choose the wrong magnetic order, or give one to a crystal that really has none."], "values": {"formation_energy_eV_per_atom": -1.481, "energy_above_hull_meV_per_atom": 27, "band_gap_eV": 1.17, "gap_is_direct": true, "least_direct_gap_eV": 1.17, "density_g_per_cm3": 6.9, "volume_Å3_per_atom": 12.03, "magnetic_order": "antiferromagnetic", "kind_of_order_is_decided_in_this_method": true, "net_moment_μB_per_formula_unit": 0.0, "formation_energy_with_spin_orbit_eV_per_atom": -1.446, "band_gap_with_spin_orbit_eV": 1.19, "dimensions_of_bonding": 3, "is_polar": true, "nearest_neighbours_Å": {"Fe–O": 1.99, "Pb–O": 2.16, "Na–O": 2.43}, "neighbours": {"Na1": "8 O at 2.43 to 2.69 Å", "Na2": "8 O at 2.45 to 2.79 Å", "Pb1 and Pb2": "6 O at 2.16 to 2.20 Å [PbO₆ octahedron, angles 78 to 105°]", "Fe1 and Fe2": "6 O at 1.99 to 2.10 Å [FeO₆ octahedron, angles 79 to 103°]", "O1, O2 and O3": "2 Fe at 2.03 to 2.10 Å, 1 Pb at 2.16 to 2.20 Å and 2 Na at 2.45 to 2.69 Å", "O4": "2 Fe at 2.08 Å, 1 Pb at 2.16 Å and 2 Na at 2.76 Å", "O5, O6 and O7": "1 Fe at 2.02 to 2.06 Å, 2 Pb at 2.19 to 2.20 Å and 2 Na at 2.43 to 2.61 Å", "O8": "1 Fe at 1.99 Å, 2 Pb at 2.16 Å and 2 Na at 2.55 and 2.79 Å"}, "shortest_distances_of_other_pairs_Å": {"Na–Fe": 3.08, "Na–Pb": 3.1, "Na–Na": 3.18, "Pb–Pb": 3.18, "Fe–Fe": 3.18, "Pb–Fe": 3.24}, "lowest_mixture_of_other_formulas": [{"formula": "Na2PbO3", "space_group": "C2/c", "share_of_atoms": 0.429, "formation_energy_eV_per_atom": -1.568, "structure_is_from": "the Materials Project"}, {"formula": "Fe2O3", "space_group": "R-3c", "share_of_atoms": 0.357, "formation_energy_eV_per_atom": -1.703, "structure_is_from": "the Materials Project"}, {"formula": "PbO2", "space_group": "P4_2/mnm", "share_of_atoms": 0.214, "formation_energy_eV_per_atom": -1.063, "structure_is_from": "the Materials Project"}], "energy_above_that_mixture_meV_per_atom": 27}, "structure": {"cell": {"a": 3.179, "b": 11.171, "c": 9.483}, "sites": [["Na", "2a", 0, 0.0957, 0], ["Na", "2b", 0.5, 0.3946, 0.4869], ["Pb", "2a", 0, 0.1417, 0.6772], ["Pb", "2a", 0, 0.3499, 0.161], ["Fe", "2b", 0.5, 0.1387, 0.3258], ["Fe", "2b", 0.5, 0.3678, 0.81], ["O", "2a", 0, 0.0338, 0.2742], ["O", "2a", 0, 0.2559, 0.365], ["O", "2a", 0, 0.3347, 0.6704], ["O", "2a", 0, 0.4065, 0.9431], ["O", "2b", 0.5, 0.0872, 0.5313], ["O", "2b", 0.5, 0.1879, 0.8289], ["O", "2b", 0.5, 0.2176, 0.1296], ["O", "2b", 0.5, 0.4665, 0.2316]], "relaxed_in": "r²SCAN+U (U = 2.5 eV on Fe)", "before_relaxation": {"source": "a guess, made by putting other elements into another crystal's structure, and relaxing or resizing it with learned potentials", "space_group": "Pmc2_1", "cell": {"a": 3.164, "b": 11.192, "c": 9.499}, "sites": [["Na", "2a", 0, 0.0963, 0], ["Na", "2b", 0.5, 0.3921, 0.4874], ["Pb", "2a", 0, 0.1424, 0.6769], ["Pb", "2a", 0, 0.3503, 0.162], ["Fe", "2b", 0.5, 0.1375, 0.3261], ["Fe", "2b", 0.5, 0.3688, 0.8118], ["O", "2a", 0, 0.033, 0.2738], ["O", "2a", 0, 0.2557, 0.3661], ["O", "2a", 0, 0.3355, 0.6707], ["O", "2a", 0, 0.4084, 0.9453], ["O", "2b", 0.5, 0.0862, 0.5302], ["O", "2b", 0.5, 0.1895, 0.8304], ["O", "2b", 0.5, 0.2169, 0.1308], ["O", "2b", 0.5, 0.4669, 0.2356]]}}, "notes_on_the_results": {"notes": ["Through its 8 O, Na1 shares faces with 2 Na and 2 Pb, edges with 1 Pb and 4 Fe, and corners with 2 Na, 6 Pb and 2 Fe. Through its 8 O, Na2 shares faces with 2 Na and 2 Fe, edges with 4 Pb and 1 Fe, and corners with 2 Na, 2 Pb and 6 Fe. Through its 6 O, Pb1 shares faces with 2 Na, edges with 2 Pb and 2 Fe, and corners with 6 Na and 4 Fe. Through its 6 O, Pb2 shares edges with 5 Na, 2 Pb and 2 Fe, and corners with 2 Na and 4 Fe. Through its 6 O, Fe1 shares edges with 5 Na, 2 Pb and 2 Fe, and corners with 2 Na and 4 Pb. Through its 6 O, Fe2 shares faces with 2 Na, edges with 2 Pb and 2 Fe, and corners with 6 Na and 4 Pb.", "The relaxed crystal is itself among the listed phases, one built by analogy with a form of NaFeSnO₄.", "Occupations of the d shells' natural orbitals, out of 1 for each spin, with U = 2.5 eV on Fe: Fe1, majority 1.00 × 3, 0.99 × 2 and minority 0.27, 0.26, 0.08 × 2, 0.07; Fe2, majority 1.00 × 2, 0.99 × 3 and minority 0.27, 0.26, 0.09, 0.07 × 2."]}, "run_times": {"relaxation_and_ground_state": ["The learned potential PET-OMat, first guess at the structure, which DFT may not use (28 atoms): 11 s on 4 vCPUs (AMD EPYC).", "r²SCAN+U single point, 5 runs (28 atoms): from 50 s (40 k-points, light settings) to 85 s (32 k-points, spin-polarised) on 4 vCPUs (Intel Xeon), summing to 5.6 min.", "r²SCAN+U single point, 26 runs (spin-polarised): from 15 s (28 atoms, 48 k-points, light settings) to 77 s (56 atoms, 60 k-points) on 16 vCPUs (Intel Xeon), summing to 14 min.", "r²SCAN+U relaxation, 4 runs (spin-polarised): from 40 s (56 atoms, 12 k-points, 4 steps) to 64 s (28 atoms, 81 k-points, 6 steps) on 16 vCPUs (Intel Xeon), summing to 3.2 min.", "r²SCAN+U single point with band energies, 3 runs (56 atoms, spin-polarised): from 60 s (12 k-points, bands at 15 k-points) to 4.0 min (60 k-points, bands at 55 k-points) on 16 vCPUs (Intel Xeon), summing to 6.2 min.", "r²SCAN+U+SOC single point with band energies (56 atoms, 12 k-points, bands at 15 k-points): 5.9 min on 16 vCPUs (Intel Xeon).", "Together these used 8.2 vCPU-hours."]}}